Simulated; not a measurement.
{"formula": "CsHoCoSe3", "space_group": "Cmcm", "property": "infrared spectrum", "method": {"name": "r²SCAN+rVV10, from the harmonic vibrations at Γ and the Born charges, with those charges from Berry phases, and with the electronic permittivity in PBEsol+U (U = 3.32 eV on Co)", "program": "our DFT code", "known_error": "In our tests of r²SCAN on 200 measured infrared and Raman lines of 41 crystals, half of the frequencies were within 1.6% and nine in ten within 7%, soft ones worst, but no intensity was compared with a measurement; none of those tests used our PAW files with 4f in the core or was on a magnet."}, "notes": ["By symmetry, the optical modes are 5Ag + 4B1g + B2g + 5B3g, seen in Raman spectra alone; 6B1u + 6B2u + 4B3u, seen in infrared spectra alone; and 2Au, seen in neither.", "Only a few kinds of bond are examined in naming a mode's motion, so it may also stretch others.", "The magnetic order has less symmetry than the atoms, and the modes are averaged over its domains, so any splitting that it causes is left out.", "The lines are at their harmonic, transverse frequencies. Stability away from Γ wasn't calculated. Intensities are areas, averaged over directions and for a mole of the formula as it's written. A relative one has the largest as 100, and is null where symmetry forbids the line. Brackets give the direction of the field that is absorbed. Only the main shares of the kinetic energy are given.", "The remaining notes are on the crystal's structure and ground state.", "Ho is calculated as trivalent, with its 4f electrons held in the core, so their moment and levels are left out. Its PAW file is pslibrary's, regenerated with an added f projector that was set by agreement with VASP.", "r²SCAN's large moments can open a gap in a chalcogenide or pnictide of Fe, Co or Ni that is really a metal, as FeSe is, though a real gap may also be over twice as wide.", "r²SCAN+rVV10 can choose the wrong magnetic order, or give one to a crystal that really has none."], "caution": "Some of these results are doubtful; see the notes after them.", "values": {"infrared_active_lines": 16, "strongest_line_cm-1": 136, "its_intensity_km_per_mol": 257, "total_intensity_km_per_mol": 958, "highest_polar_longitudinal_frequency_cm-1": 255, "lines": [{"frequency_cm-1": 35, "symmetry": "B1u (∥ c)", "relative_intensity": 3, "raman_active": false, "kinetic_energy": "Cs 36%, Ho 34%, Se 28%"}, {"frequency_cm-1": 48, "symmetry": "B1g", "relative_intensity": null, "raman_active": true, "kinetic_energy": "Cs 88%"}, {"frequency_cm-1": 50, "symmetry": "Au", "relative_intensity": null, "raman_active": false, "kinetic_energy": "Ho 60%, Se 40%"}, {"frequency_cm-1": 51, "symmetry": "B3g", "relative_intensity": null, "raman_active": true, "kinetic_energy": "Cs 97%"}, {"frequency_cm-1": 53, "symmetry": "Ag", "relative_intensity": null, "raman_active": true, "kinetic_energy": "Cs 48%, Se 33%, Co 18%"}, {"frequency_cm-1": 58, "symmetry": "B3u (∥ a)", "relative_intensity": 0, "raman_active": false, "kinetic_energy": "Cs 74%, Ho 18%"}, {"frequency_cm-1": 60, "symmetry": "B1u (∥ c)", "relative_intensity": 0, "raman_active": false, "kinetic_energy": "Cs 40%, Ho 39%, Se 21%"}, {"frequency_cm-1": 79, "symmetry": "Ag", "relative_intensity": null, "raman_active": true, "kinetic_energy": "Cs 50%, Se 34%, Co 16%"}, {"frequency_cm-1": 80, "symmetry": "B2u (∥ b)", "relative_intensity": 0, "raman_active": false, "kinetic_energy": "Se 52%, Ho 30%, Co 18%"}, {"frequency_cm-1": 80, "symmetry": "B1g", "relative_intensity": null, "raman_active": true, "kinetic_energy": "Se 52%, Co 37%"}, {"frequency_cm-1": 80, "symmetry": "B2u (∥ b)", "relative_intensity": 15, "raman_active": false, "kinetic_energy": "Cs 76%"}, {"frequency_cm-1": 81, "symmetry": "B3g", "relative_intensity": null, "raman_active": true, "kinetic_energy": "Se 67%, Co 31%"}, {"frequency_cm-1": 85, "symmetry": "B3u (∥ a)", "relative_intensity": 20, "raman_active": false, "kinetic_energy": "Se 48%, Co 28%, Ho 21%"}, {"frequency_cm-1": 90, "symmetry": "B1u (∥ c)", "relative_intensity": 50, "raman_active": false, "kinetic_energy": "Se 46%, Ho 38%"}, {"frequency_cm-1": 121, "symmetry": "B2u (∥ b)", "relative_intensity": 0, "raman_active": false, "kinetic_energy": "Ho 81%"}, {"frequency_cm-1": 129, "symmetry": "B2g", "relative_intensity": null, "raman_active": true, "kinetic_energy": "Se 100%"}, {"frequency_cm-1": 133, "symmetry": "B1g", "relative_intensity": null, "raman_active": true, "kinetic_energy": "Se 99%"}, {"frequency_cm-1": 136, "symmetry": "Au", "relative_intensity": null, "raman_active": false, "kinetic_energy": "Se 60%, Ho 40%"}, {"frequency_cm-1": 136, "symmetry": "B3u (∥ a)", "relative_intensity": 100, "raman_active": false, "kinetic_energy": "Se 66%, Ho 33%"}, {"frequency_cm-1": 152, "symmetry": "B3g", "relative_intensity": null, "raman_active": true, "kinetic_energy": "Se 96%"}, {"frequency_cm-1": 152, "symmetry": "B1u (∥ c)", "relative_intensity": 38, "raman_active": false, "kinetic_energy": "Se 55%, Ho 37%"}, {"frequency_cm-1": 157, "symmetry": "Ag", "relative_intensity": null, "raman_active": true, "kinetic_energy": "Se 98%"}, {"frequency_cm-1": 161, "symmetry": "B2u (∥ b)", "relative_intensity": 3, "raman_active": false, "kinetic_energy": "Se 93%"}, {"frequency_cm-1": 171, "symmetry": "Ag", "relative_intensity": null, "raman_active": true, "kinetic_energy": "Se 95%"}, {"frequency_cm-1": 174, "symmetry": "B2u (∥ b)", "relative_intensity": 13, "raman_active": false, "kinetic_energy": "Se 57%, Ho 42%"}, {"frequency_cm-1": 184, "symmetry": "B1u (∥ c)", "relative_intensity": 60, "raman_active": false, "kinetic_energy": "Se 77%, Ho 22%"}, {"frequency_cm-1": 189, "symmetry": "B3g", "relative_intensity": null, "raman_active": true, "kinetic_energy": "Se 100%"}, {"frequency_cm-1": 204, "symmetry": "B1g", "relative_intensity": null, "raman_active": true, "kinetic_energy": "Co 59%, Se 41%", "motion": "stretches Co–Se"}, {"frequency_cm-1": 204, "symmetry": "B3u (∥ a)", "relative_intensity": 34, "raman_active": false, "kinetic_energy": "Co 60%, Se 40%", "motion": "stretches Co–Se"}, {"frequency_cm-1": 223, "symmetry": "Ag", "relative_intensity": null, "raman_active": true, "kinetic_energy": "Co 60%, Se 40%", "motion": "stretches Co–Se"}, {"frequency_cm-1": 238, "symmetry": "B2u (∥ b)", "relative_intensity": 14, "raman_active": false, "kinetic_energy": "Co 54%, Se 40%", "motion": "stretches Co–Se"}, {"frequency_cm-1": 248, "symmetry": "B1u (∥ c)", "relative_intensity": 22, "raman_active": false, "kinetic_energy": "Co 63%, Se 33%", "motion": "stretches Co–Se"}, {"frequency_cm-1": 250, "symmetry": "B3g", "relative_intensity": null, "raman_active": true, "kinetic_energy": "Co 65%, Se 35%", "motion": "stretches Co–Se"}]}, "structure": {"cell": {"a": 4.074, "b": 15.809, "c": 10.758}, "sites": [["Cs", "4c", 0, 0.2598, 0.25], ["Ho", "4a", 0, 0, 0], ["Co", "4c", 0, 0.5356, 0.25], ["Se", "4c", 0, 0.9468, 0.25], ["Se", "8f", 0, 0.3824, 0.5618]], "relaxed_in": "r²SCAN+rVV10", "starting_structure": "a calculated one from the Materials Project"}, "ground_state": {"method": "r²SCAN+rVV10", "program": "our DFT code", "energy_above_hull_meV_per_atom": 0, "magnetic_order_without_4f_moments": "antiferromagnetic"}, "notes_on_the_results": {"notes": ["HSE06 gave no electronic permittivity. The response to a field didn't converge with the k-points of our usual mesh, and no finer one was run. So PBEsol stood in for HSE06, with a U of 3.32 eV on Co. In our tests PBEsol+U's value was 8 to 34% above HSE06's in seven magnets, and 81% in one with a narrow gap, so it doesn't compare well with another crystal's in HSE06.", "The Born charges, as means over directions and each element's atoms, are 1.44 for Cs, 3.83 for Ho, 1.04 for Co and −2.10 for Se. A line's dipole needn't follow from the mean Born charges, since their principal values run from 1.09 to 1.99 for Cs, from 1.27 to 5.31 for Ho, from 0.54 to 1.30 for Co and from −2.72 to −0.96 for Se."]}, "run_times": {"this_property": ["Our DFT code, r²SCAN+rVV10 finite-difference Γ-point phonons with their ground state (24 atoms, 45 k-points, spin-polarised): 99 min on 16 vCPUs (AMD EPYC).", "Our DFT code, r²SCAN+rVV10 single point with Berry-phase polarisation, 22 runs (24 atoms, 100 k-points, spin-polarised): 2.3 to 4.2 min each on 16 vCPUs (AMD EPYC), summing to 74 min.", "Our DFT code, HSE06 single point (24 atoms, 12 k-points, spin-polarised): 20 min on 16 vCPUs (AMD EPYC).", "Our DFT code, HSE06 DFPT permittivity and Born charges with their ground state (24 atoms, 12 k-points, spin-polarised): 2.4 h on 32 vCPUs (AMD EPYC).", "Our DFT code, PBEsol+U single point, 4 runs (24 atoms, spin-polarised): from 36 s (8 k-points, light settings) to 48 s (16 k-points) on 4 vCPUs (AMD EPYC), summing to 2.8 min.", "Our DFT code, PBEsol+U single point (24 atoms, 60 k-points, spin-polarised): 57 s on 16 vCPUs (AMD EPYC).", "Our DFT code, PBEsol+U search for the lowest filling of the orbitals, 2 runs (24 atoms, 4 k-points, spin-polarised, light settings): 25 to 80 s each on 4 vCPUs (AMD EPYC).", "Our DFT code, PBEsol+U single point with band energies, 5 runs (24 atoms, 60 k-points, spin-polarised): from 51 s (bands at 17 k-points) to 1.8 min (bands at 69 k-points) on 16 vCPUs (AMD EPYC), summing to 6.2 min.", "Our DFT code, PBEsol+U DFPT permittivity and Born charges with their ground state (24 atoms, 45 k-points, 144-point k-mesh for the field's response in a reduced basis, spin-polarised): 15 min on 32 vCPUs (AMD EPYC).", "Together these used 139 vCPU-hours."]}}